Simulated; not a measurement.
{"formula": "Cu2GaAlSe2S2", "space_group": "C2", "property": "point defect", "of": {"defect": "Cu vacancy", "site": ["Cu", "2a", 0, 0, 0]}, "method": {"name": "HSE06 supercell at one k-point, with the atoms held where r²SCAN left them after a search in PBEsol, and corrected for its size", "program": "VASP 6.6.1, with our DFT code for the band gap and the permittivities, and pydefect 0.10.1 for the correction"}, "notes": ["A shallow level's depth isn't the hybrid's own, since the model takes its mass and permittivity from the study in r²SCAN.", "The remaining notes are on the crystal's structure and ground state.", "r²SCAN puts Cu's and Ag's filled d levels too high, so such a compound's gap is typically 0.6 to 1.1 eV too narrow, and can close."], "caution": "Some of these results are doubtful; see the notes after them.", "structure": {"cell": {"a": 7.705, "b": 10.788, "c": 5.462, "beta": 135.1}, "sites": [["Cu", "2a", 0, 0, 0], ["Cu", "2b", 0, 0.2795, 0.5], ["Ga", "2a", 0, 0.5131, 0], ["Al", "2b", 0, 0.7711, 0.5], ["Se", "4c", 0.2442, 0.1417, 0.9971], ["S", "4c", 0.249, 0.8897, 0.5072]], "relaxed_in": "r²SCAN", "starting_structure": "a calculated one from the Materials Project"}, "values": {"host_band_gap_eV": 2.17, "stable_charges": [0, -1], "transition_levels": [{"charges": "0/-1", "above_valence_band_eV": 0.1, "below_conduction_band_eV": 2.07, "kind": "shallow acceptor"}]}, "ground_state": {"method": "r²SCAN", "program": "our DFT code", "energy_above_hull_meV_per_atom": 30, "magnetic_order": "none"}, "notes_on_the_results": {"notes": ["Charges from +1 to −1 were calculated, in a supercell of 48 atoms whose images lie 10.2 Å apart. There, at one mean-value k-point, away from Γ, VASP relaxed seven defect structures with PBEsol, and then, with r²SCAN, the best at each charge that the defect held. A relaxation stops, often at its first step in the second functional, once it is predicted to gain under 4 meV more in the first or 8 meV in the second, and that gain is counted. One that runs out of steps may have up to 50 meV left. The size correction (after Kumagai and Oba) uses a static permittivity of 9.2 to 9.9 by axis. Of two sites it is on the one that is lowest at a charge of −1, by 0.01 eV in PBEsol. Its other charges were started only there, and on another site its levels may differ.", "VASP then ran HSE06 on two of the defect's structures and on the perfect cell, with the atoms held. Those are the states that were stable in r²SCAN or might become so, and the hybrid hasn't tested any other charge. The valence-band top is the perfect cell's highest level, moved by r²SCAN's step from its k-point to the true top, and the gap of 2.2 eV is HSE06's by our DFT code.", "As the Fermi level rises through the gap, the defect's charge goes from 0 to −1. (0/−1) is shallow: no deeper state of its hole was found, and a hydrogen-like model with a calculated band mass of 0.65 free-electron masses binds it by roughly 0.098 eV. No positive state was found to be stable in the gap.", "Counting from the valence-band top, the study from r²SCAN's energies, in the same gap, has (0/−1) shallow, about 0.098 eV from the valence-band top by a hydrogen-like model.", "At a charge of −1, its 2 nearest S (at first 2.29 Å away) move by under 0.05 Å on average, and its 2 nearest Se (at first 2.43 Å away) move about 0.15 Å inwards.", "In HSE06 some of the charge is in a band at a charge of 0, so that state is left out.", "These further numbers aren't settled. A state at a charge of 0 isn't counted, since some of the charge is in a band. If it is counted, then by HSE06's own states, at 0 and −1, (0/−1) lies 0.14 eV above the valence-band top. The energy of so spread a hole depends on the cell. At its one k-point, the perfect crystal's highest filled level lies 0.14 eV below the valence-band top, and the hole gains up to 0.14 eV by exchange with itself."], "on_the_method": {"known_error": "This sort of defect wasn't checked systematically, but donors' levels deeper than 0.1 eV were 0.3 eV from measured ones on average, and anion vacancies' 0.5 eV."}}, "run_times": {"this_property": ["Our DFT code, r²SCAN single point (8 atoms, 75 k-points): 11 s on 4 vCPUs (Intel Xeon 6975P-C).", "Our DFT code, HSE06 single point with band energies (8 atoms, 112 k-points, bands at 3 k-points): 2.0 min on 16 vCPUs (AMD EPYC).", "Our DFT code, r²SCAN single point with band energies (8 atoms, 128 k-points, bands at 4 k-points): 14 s on 4 vCPUs (AMD EPYC).", "Our DFT code, r²SCAN DFPT Γ-point phonons, permittivity and Born charges with their ground state (8 atoms, 128 k-points, further k-points of its own for the field's response): 93 s on 16 vCPUs (AMD EPYC).", "pydefect, finite-size charge corrections, 7 runs: 2 to 3 s each on 4 vCPUs, summing to 15 s.", "Its runs, timed or not, include those on the perfect crystal, and the semilocal search for the defect's structures."]}}